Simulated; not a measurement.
{"formula": "Rb2K4Co2O5", "space_group": "P4_2/mnm", "property": "orbital make-up of the electronic states", "method": {"name": "r²SCAN+U (U = 2.3 eV on Co), with Löwdin's projections of the states", "program": "our DFT code", "known_error": "In our tests on eleven compounds of Cr to Ni, VASP's U, which acts on other orbitals than our DFT code's, gave the d states 1 to 9 points more of the valence edge, in one made the lowest empty state another band's, and moved the d states' centre up by up to 0.4 eV and the anion's p down by up to 0.6 in the five where those were compared, while another choice of orbitals often changes a share by 10 to 60% of itself."}, "notes": ["Our DFT code projects the states on free atoms' orbitals, made orthogonal by Löwdin's method, and our own script averages over energy, so counts and shares are approximate.", "A shell's centre is the mean energy of the middle 80% of its filled states, over all its element's atoms, and its marks are the means around their 10% and 90% points. Its count includes its share of the bonds, so a formally empty shell has one too.", "What a shell has below the lowest energy that is counted, as in the 2s bands of N, O and F, is left out, so its count can be short.", "Energies are from the valence-band top, and states are counted down to −12 eV, or −17 for Rb 4p and K 3p. A shell may have gaps between its marks, so its centre is a mean and needn't be a level. Weight in a distant band can pull a mark far out, and the centre too.", "The U lowers the filled states of the shell that it acts on and raises the empty ones, so these figures depend on its size.", "The shares of the highest filled and the lowest empty state are means over any states that are degenerate with them. Those within 0.3 eV can differ, since a flatter band nearby can outweigh that state.", "These states are calculated without spin–orbit coupling, which would split Rb 4p.", "The remaining notes are on the crystal's structure and ground state.", "In our tests on oxides, the gap in r²SCAN with a U missed measured ones by 0.5 eV on average, and was about as often too wide as too narrow.", "r²SCAN+U can choose the wrong magnetic order, or give one to a crystal that really has none."], "caution": "Some of these results are doubtful; see the notes after them.", "values": {"filled_shells": {"Rb 4p": {"electrons_per_atom": 6.0, "centre_eV": -11.7, "lower_mark_eV": -11.9, "upper_mark_eV": -11.4}, "K 3p": {"electrons_per_atom": 5.9, "centre_eV": -13.63, "lower_mark_eV": -14.0, "upper_mark_eV": -13.3}, "Co 3d": {"electrons_per_atom": 7.2, "centre_eV": -2.97, "lower_mark_eV": -5.3, "upper_mark_eV": -0.3}, "O 2p": {"electrons_per_atom": 5.3, "centre_eV": -2.18, "lower_mark_eV": -4.2, "upper_mark_eV": -0.7}}, "shares_within_0.3_eV_of_the_valence_band_top_percent": {"Co 3d": 55, "O 2p": 42, "the rest": 3}, "shares_within_0.3_eV_of_the_conduction_band_bottom_percent": {"Co 3d": 13, "O 2p": 4, "the rest": 83}, "shares_of_the_highest_filled_state_percent": {"Co 3d": 55, "O 2p": 42, "the rest": 2}, "shares_of_the_lowest_empty_state_percent": {"Co 3d": 12, "O 2p": 2, "the rest": 86}}, "structure": {"cell": {"a": 6.684, "c": 11.768}, "sites": [["Rb", "4f", 0.3147, 0.3147, 0], ["K", "4d", 0, 0.5, 0.25], ["K", "4e", 0, 0, 0.221], ["Co", "4g", 0.2043, 0.7957, 0], ["O", "2a", 0, 0, 0], ["O", "8j", 0.2167, 0.2167, 0.3589]], "relaxed_in": "r²SCAN+U (U = 2.3 eV on Co)", "starting_structure": "a calculated one from the Materials Project"}, "ground_state": {"method": "r²SCAN+U", "program": "our DFT code", "energy_above_hull_meV_per_atom": 0, "magnetic_order": "antiferromagnetic"}, "notes_on_the_results": {"notes": ["The highest energy at which Rb 4p holds most of the states is −11.29 eV, and the next band begins 5.85 eV above that. The highest energy at which K 3p holds most of the states is −13.14 eV, and the next band begins 1.20 eV above that.", "The rest of the states lies in shells that aren't named, such as most elements' outer s, or in no orbital, as between the atoms. At the conduction-band bottom it is so large that the named shells are a poor description. Most metals' empty p shells aren't projected on, so their neighbours' counts and shares take in part of that weight.", "The remaining notes are on the crystal's structure and ground state.", "The electrons with a U may settle in several states, and this is the lowest that a search found in this cell."]}, "run_times": {"this_property": ["Our DFT code, r²SCAN+U single point with density of states (26 atoms, 48 k-points, 405-point k-mesh for the density of states, spin-polarised): 4.5 min on 16 vCPUs (AMD EPYC)."]}}